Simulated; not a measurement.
{"formula": "Tl3Cu3Ta2S8", "space_group": "C2", "property": "relaxed structure and formation energy", "method": {"name": "r²SCAN+rVV10", "program": "our DFT code", "known_error": "On compounds with a large volume per atom in our tests, it missed measured formation enthalpies by 0.06 eV per atom and volumes by 1.7% on average. Its competing phases and elements may have used any of our builds. Put on one zero, their energies agreed within 0.13 meV per atom in nine of ten, but about one magnetic run in fifty ended in another state."}, "notes": ["The values with spin–orbit coupling rest on a further run, with no atom moved. All the others leave it out. In our tests on six compounds, our DFT code and VASP differed by 0.01 eV per atom on average in the coupling's effect on the formation energy.", "The hull is built from a list of measured and predicted phases of these elements, in the same method. Most of those were relaxed by a learned potential and then loosely by DFT, which in a few left the potential's cell as it was.", "In our tests the cohesive energies of 22 transition metals missed by 0.4 eV per atom on average, and a compound carries its elements' errors in proportion.", "Without spin–orbit coupling, which lowers free atoms of Tl, Pb, Bi and Po, the cohesive energy is too high.", "A label such as Tl1 counts that element's sites, in the structure's order.", "The formation energy is relative to hcp Tl, fcc Cu, bcc Ta and orthorhombic S₈.", "Our list of phases has no other structure of this formula, so none was compared.", "r²SCAN+rVV10 puts Cu's and Ag's filled d levels too high, so such a compound's gap is typically 0.6 to 1.1 eV too narrow, and can close.", "With spin–orbit coupling a gap in r²SCAN+rVV10 is usually too narrow, so it needn't be nearer the real one than the gap without."], "structure": {"cell": {"a": 19.234, "b": 5.514, "c": 7.237, "beta": 96.31}, "sites": [["Tl", "2a", 0, 0, 0], ["Tl", "4c", 0.1785, 0.5091, 0.2071], ["Cu", "2b", 0, 0.747, 0.5], ["Cu", "4c", 0.1263, 0.2452, 0.6808], ["Ta", "4c", 0.1317, 0.7449, 0.6911], ["S", "4c", 0.0383, 0.5094, 0.7564], ["S", "4c", 0.0945, 0.9798, 0.436], ["S", "4c", 0.1663, 1.0016, 0.9319], ["S", "4c", 0.2191, 0.4918, 0.6293]], "relaxed_in": "r²SCAN+rVV10", "before_relaxation": {"source": "a calculated one from the Materials Project", "space_group": "C2", "cell": {"a": 19.832, "b": 5.585, "c": 7.442, "beta": 96.43}, "sites": [["Tl", "2a", 0, 0, 0], ["Tl", "4c", 0.1832, 0.5174, 0.2122], ["Cu", "2b", 0, 0.7438, 0.5], ["Cu", "4c", 0.1255, 0.2415, 0.6803], ["Ta", "4c", 0.1299, 0.7414, 0.6897], ["S", "4c", 0.0391, 0.508, 0.7529], ["S", "4c", 0.0937, 0.9739, 0.4401], ["S", "4c", 0.1635, 0.9963, 0.926], ["S", "4c", 0.2157, 0.4903, 0.6284]]}}, "values": {"formation_energy_eV_per_atom": -0.758, "energy_above_hull_meV_per_atom": 0, "cohesive_energy_eV_per_atom": 4.55, "band_gap_eV": 1.95, "gap_is_direct": false, "least_direct_gap_eV": 2.23, "density_g_per_cm3": 6.19, "volume_Å3_per_atom": 23.84, "magnetic_order": "none", "formation_energy_with_spin_orbit_eV_per_atom": -0.725, "band_gap_with_spin_orbit_eV": 1.73, "least_direct_gap_with_spin_orbit_eV": 2.01, "dimensions_of_bonding": 3, "is_polar": true, "nearest_neighbours_Å": {"Ta–S": 2.27, "Cu–S": 2.31, "Tl–S": 3.07}, "neighbours": {"Tl1": "8 S at 3.29 to 3.47 Å [TlS₈ cube]", "Tl2": "7 S at 3.07 to 3.59 Å [1 more S at 3.80 Å]", "Cu1 and Cu2": "4 S at 2.31 to 2.34 Å and 2 Ta at 2.75 to 2.76 Å [CuS₄ tetrahedron, angles 105 to 116°]", "Ta": "4 S at 2.27 to 2.31 Å and 3 Cu (1 at 2.75 and 2 at 2.76 Å) [TaS₄ tetrahedron]", "S1 and S2": "1 Ta at 2.30 to 2.31 Å, 2 Cu at 2.31 to 2.34 Å and 2 Tl at 3.35 to 3.56 Å", "S3": "1 Ta at 2.29 Å, 1 Cu at 2.32 Å (Ta–S–Cu 74°) and 4 Tl at 3.25 to 3.43 Å", "S4": "1 Ta at 2.27 Å, 1 Cu at 2.31 Å (Ta–S–Cu 74°) and 3 Tl (1 at 3.07, 1 at 3.44 and 1 at 3.59 Å)"}, "shortest_distances_of_other_pairs_Å": {"Tl–Cu": 3.78, "Cu–Cu": 3.8, "Tl–Ta": 3.83}, "lowest_mixture_of_other_formulas": [{"formula": "TlCu2TaS4", "space_group": "Ama2", "share_of_atoms": 0.75, "formation_energy_eV_per_atom": -0.738, "structure_is_from": "the Materials Project"}, {"formula": "Tl3TaS4", "space_group": "I-43m", "share_of_atoms": 0.25, "formation_energy_eV_per_atom": -0.79, "structure_is_from": "the Materials Project"}], "energy_above_that_mixture_meV_per_atom": -7}, "notes_on_the_results": {"notes": ["DFT reaches this structure both by itself and after a learned potential has taken the relaxation's first steps. No distortion of lower symmetry was looked for, except any that an order of spins or orbitals brings, so the crystal may be unstable against one.", "Through its 8 S, Tl1 shares edges with 4 Tl, 4 Cu and 2 Ta, and corners with 4 Tl, 6 Cu and 4 Ta. Through its 7 S, Tl2 shares edges with 7 Tl, 1 Cu and 2 Ta, and corners with 2 Tl, 6 Cu and 3 Ta. Through its 4 S, Cu1 shares edges with 2 Tl and 2 Ta, and corners with 4 Tl and 4 Cu (Cu–S–Cu 110°). Through its 4 S, Cu2 shares edges with 2 Tl and 2 Ta, and corners with 7 Tl and 2 Cu (Cu–S–Cu 110°). Through its 4 S, Ta shares edges with 3 Tl and 3 Cu, and corners with 5 Tl.", "No moments survive from a start with parallel spins.", "The band gap is indirect, from the zone-boundary point k = (0.5, 0.5, 0) to Γ. The least direct gap lies at Γ. Here k is in the reciprocal axes of the conventional cell."]}, "run_times": {"relaxation_and_ground_state": ["Our DFT code, r²SCAN+rVV10 single point, 3 runs (16 atoms): from 14 s (25 k-points) to 32 s (24 k-points, spin-polarised) on 4 vCPUs (AMD EPYC), summing to 77 s.", "Our DFT code, r²SCAN+rVV10 relaxation, 3 runs (16 atoms): from 11 s (15 k-points, 5 steps) to 21 s (135 k-points, 2 steps) on 16 vCPUs (AMD EPYC), summing to 47 s.", "Our DFT code, r²SCAN+rVV10 single point with band energies, 2 runs (16 atoms, 30 k-points): 12 s (bands at 27 k-points) and 19 s (bands at 79 k-points) on 16 vCPUs (AMD EPYC).", "Our DFT code, r²SCAN+rVV10+SOC single point with band energies, 2 runs (16 atoms, 25 k-points): 27 s (bands at 10 k-points) and 29 s (with a search for the band edges over many further k-points) on 16 vCPUs (AMD EPYC).", "Together these used 41 vCPU-minutes."]}}